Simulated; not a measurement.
{"formula": "ScMn4Ga8", "space_group": "I4/mmm", "property": "Bader charges", "method": {"name": "r²SCAN, with Bader's analysis of the density", "program": "our DFT code", "known_error": "In our tests on over 100 crystals, our DFT code's and VASP's mean charges of an element differed by 0.01 e in the median, and by about 0.3 e at most, in perchlorates, where our DFT code's match a calculation with all the electrons."}, "notes": ["A Bader charge is not an oxidation state: in a salt it's usually smaller, and in an alloy it also counts how the atoms share the space.", "Our own script averages the atoms' charges, and gives any maximum of the density on a bond between two like atoms of a non-metal or metalloid to those atoms.", "Electrons between the atoms, as in an electride, count as an atom's unless the density has a maximum there.", "The remaining notes are on the crystal's structure and ground state.", "r²SCAN can give a metal moments that are too large, or that the real one lacks, and can choose the wrong order."], "caution": "The crystal's structure or ground state is in some doubt; see the notes after the results.", "values": {"mean_charges_e": {"Sc": 1.52, "Mn": 0.13, "Ga": -0.25}, "mean_basin_volumes_Å3": {"Sc": 12.3, "Mn": 12.7, "Ga": 16.7}}, "structure": {"cell": {"a": 8.694, "c": 5.2}, "sites": [["Sc", "2a", 0, 0, 0], ["Mn", "8f", 0.25, 0.25, 0.25], ["Ga", "8i", 0.3276, 0, 0], ["Ga", "8j", 0.271, 0.5, 0]], "relaxed_in": "r²SCAN", "starting_structure": "a calculated one from the Alexandria database"}, "ground_state": {"method": "r²SCAN", "program": "our DFT code", "energy_above_hull_meV_per_atom": 58, "magnetic_order": "ferromagnetic", "kind_of_order_is_decided_in_this_method": false}, "notes_on_the_results": {"notes": ["The remaining notes are on the crystal's structure and ground state.", "The magnetic order is undecided, since the lowest states are too close to rank with confidence."]}, "run_times": {"this_property": ["Our DFT code, r²SCAN single point with Bader charges (13 atoms, 640 k-points, spin-polarised): 56 s on 16 vCPUs (Intel Xeon)."]}}